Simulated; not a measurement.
{"formula": "HfGeO4", "space_group": "I4_1/a", "property": "the elastic constants, and the bulk, shear and Young's moduli", "method": {"name": "small strains, starting from the crystal as relaxed in r²SCAN+D3", "program": "our DFT code", "run_in": "r²SCAN+D3", "as_run": ["Our DFT code strained the relaxed crystal, in r²SCAN+D3."], "in_general": "The cell is strained slightly along each independent direction, its atoms are relaxed, and the elastic constants are read from the stresses, in the ground state's own method and magnetic order. The moduli are Hill's means for a dense polycrystal at 0 K. They say how a perfect crystal gives at first, and nothing of when it yields or breaks. Our DFT code, VASP or ABINIT gives the forces and stresses, and our own scripts fit the constants to them. Outside our DFT code they also relax the atoms, and they correct VASP's stress for its cutoff."}, "notes": ["Our DFT code strained the relaxed crystal, in r²SCAN+D3."], "structure": {"origin_choice": 2, "cell": {"a": 4.845, "c": 10.487}, "sites": [["Hf", "4a", 0, 0.25, 0.125], ["Ge", "4b", 0, 0.25, 0.625], ["O", "16f", 0.1725, 0.0181, 0.293]], "relaxed_in": "r²SCAN+D3", "starting_structure": "a measured one from the Crystallography Open Database"}, "values": {"bulk_modulus_in_GPa": 242, "shear_modulus_in_GPa": 106, "Young's_modulus_in_GPa": 278}, "notes_on_the_results": {"notes": ["Elastic constants in GPa (atoms relaxed under strains of about 1%, x along a and y in the plane of a and b): C₁₁ = 449, C₁₂ = 185, C₁₃ = 147, C₃₃ = 352, C₄₄ = 86.5, C₆₆ = 114, C₁₆ = 26.1.", "A polycrystal, by Hill's mean: bulk modulus 242 GPa, shear modulus 106 GPa, Young's modulus 278 GPa, Poisson's ratio 0.31."]}, "run_times": {"this_calculation": ["Our DFT code, r²SCAN+D3 relaxation in a fixed cell for the elastic constants, 4 runs (12 atoms, 144 k-points): from 10 s (4 steps) to 25 s (5 steps) on 16 vCPUs, summing to 61 s.", "Our DFT code, r²SCAN+D3 relaxation in a fixed cell for the elastic constants (12 atoms, 144 k-points, 2 steps): 9 s on 4 vCPUs (AMD EPYC).", "Together these used 17 vCPU-minutes."]}}